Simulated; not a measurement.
{"what": "the Ti 2p and N 1s XPS lines at a defect", "defect": "a vacancy of N", "place": "4.3 Å inside the electrode from interface 1", "stack": "monoclinic ZrO₂(010) between TiN(001) electrodes with 5.5 more O per nm²", "series": ["XPS lines: A vacancy of N, in a stack of monoclinic ZrO₂(010) between TiN(001) electrodes with 5.5 more O per nm², by its depth"], "model": "The clean cell has 300 atoms and an area of 108 Å², with sides of 10.7 and 10.8 Å. It repeats the electrode and the oxide with no vacuum, so it's a shorted capacitor with two interfaces, whose outer planes of metal are 22.0 Å apart. The electrode is 5 atomic planes of rock-salt TiN(001). It's strained by +3.3% and −2.3% in the plane, to fit the oxide, which has r²SCAN's lattice. The oxide has 6 O atoms beyond its formula for each interface. From interface 1 to 2, its planes of 8 cations have 14, 16, 16, 16, 16, 16, 16 and 14 O atoms before, between and after them. The learned potential PET-MAD annealed its faces from 2200 K, with springs that kept the electrode whole and the layers from mixing. r²SCAN took the lowest of 3 such stacks, tried 14 local disturbances on it (none of the last round lowered it by over 0.06 eV), and relaxed its atoms and period. It is one model, and a real interface has many structures.", "method": "XPS binding energies by ΔSCF in VASP 6.6.1, with plane waves to 420 eV and PAW potentials, in the meta-GGA r²SCAN, the meta-GGA LAK and the GGA PBEsol, each self-consistent. A binding energy is the total energy with one core electron taken from one atom, less the ground state's, with the atoms held. The valence electrons relax about the hole. The hole is spherical and has no spin, and the other core electrons are frozen, so there are no multiplets, spin–orbit splittings, satellites or widths. The structures were relaxed beforehand in our DFT code's r²SCAN. The runs have the one k-point (¼, ¼, 0), 0.2 eV of Gaussian smearing and no spin. The electron goes to the Fermi level, so the cell stays neutral. The hole's periodic images are removed by this study's own model of a Gaussian charge between grounded plates, with the oxide's calculated optical permittivity. The metal's electrons screen the hole, partly on its own atom, whose gain is counted in the bands within about 1 eV of the Fermi level. Holes are made only in the metal and within about 5.5 Å of it, since in so small a cell a further one and its images can pull the oxide's conduction band down to the Fermi level. The defect has the lowest form that a search found near its site, from starts that were built by rule or proposed by learned potentials. It's named as it was built, and its bonds show what it became. Only a few of the added and near atoms have a hole. Most near ones were picked for a bond to an added atom or for the largest change of their potential in our DFT code, so they aren't typical. The Fermi level sets its charge. Its own images are removed by that model too, with the static permittivity and a charge that is fitted to the far atoms' levels. The PAW files are N, O, Ti_sv and Zr_sv. Where mixing didn't settle, a run went on by direct minimisation, and any error from FEXCP is that first try's.", "known_errors": "Against measurements, this study's HSE06 values (r²SCAN's at metals) were off on average by 0.32 eV (28.4%) in 55 shifts of atoms at interfaces or defects (with the right sign in 50 of the 51 of 0.3 eV or more), 0.33 eV (12.1%) in 16 shifts between layers (with the right sign in 16 of the 16 of 0.3 eV or more) and 0.42 eV (42% of a typical shift of 1 eV) in 38 lines counted from another element's or from a metal's Fermi level. Our marks are 25% with nine right signs in ten for each of the first two groups, and 0.5 eV for the third. By those, the first misses. Without GeO₂'s values, whose miss led us to change Ge's PAW file, the first group was 0.29 eV (26.6%) off, and the first misses. 49 more measured values have no calculated one. A measured peak's assignment to a bonding is itself often inferred, and some were measured on another shell, as Ga's and Ge's 3d. As a test of the frozen core, HSE06's shifts between gas molecules were set against all-electron ΔSCF in PySCF: Ti 2p was, in one shift, 0.29 eV (7%) too large; N 1s was, on average over 5 shifts, 0.07 eV (2%) off. The oxide's binding energies include this model's interface dipole, and are probably too high: against 18 measurements, such stacks' barriers for electrons in our DFT code's HSE06 were 0.8 eV off on average (25%) with oxidised interfaces and 1.3 eV (42%) with stoichiometric ones, mostly too low. In r²SCAN, in two stacks on Ru, a 4 × 4 mesh of k-points lowered the metal's line by 0.12 to 0.13 eV, which can be most of a metal atom's shift, and six of the oxide's by up to 0.06 eV (6% of a shift of 1 eV). In four stacks, twice the area moved eight of the oxide's lines by −0.07 to +0.12 eV. It raised most those whose hole draws part of an electron into the oxide, as happens where the barrier is low. ", "conventions": "A shift is positive where the binding energy is higher, and counts from a layer's mean line in the clean stack: Ti 2p and N 1s from that of the electrode. A mean line is that of the layer's regular inner atoms, with their mean initial state and the mean screening of up to three of them. In the oxide they are those 3 to 5.5 Å from the metal, which screens them more than it would a thick film, and so unevenly that this zero is uncertain by a few tenths of an eV. A shift's initial-state part is that of the core's Kohn–Sham level in the ground state, and its final-state part is the rest, which comes from how the hole is screened. Each binding energy is calculated as a difference from the same line in a gas, and put on an absolute scale by the measured Ti 2p₃/₂ at 465.4 eV in TiCl₄ (as given in Kahk, Faraday Discuss., 236, 364, 2022) and N 1s at 405.56 eV in NH₃ (as given in Huang, J. Chem. Theory Comput., 20, 7990, 2024). A shift uses no measured value. Bader charges are our DFT code's, in r²SCAN, without the hole. Atoms keep their numbers in the clean stack. A depth counts from the plane that divides two layers, which an interface's own atoms can lie on either side of. Added atoms follow the last. A change is an atom's binding energy with the defect, less its own in the clean stack. Places in Å count from the defect's centre, with z across the layers.", "mean_lines_of_the_clean_stack": [{"line": "Ti 2p", "layer": "electrode", "inner_atoms": 12, "of_which_a_hole_counts_in_the_mean": 1, "shift_eV": "the zero", "Ti 2p₃/₂ binding energy from the Fermi level, eV": {"r²SCAN": 455.04, "LAK": 454.92, "PBEsol": 455.49}, "standard_deviation_of_their_initial_state_shifts_in_PBEsol_eV": 0.02}, {"line": "N 1s", "layer": "electrode", "inner_atoms": 12, "of_which_a_hole_counts_in_the_mean": 1, "shift_eV": "the zero", "N 1s binding energy from the Fermi level, eV": {"r²SCAN": 397.18, "LAK": 397.12, "PBEsol": 397.4}, "standard_deviation_of_their_initial_state_shifts_in_PBEsol_eV": 0.03}], "the_same_atoms_in_the_clean_stack": [{"atom": "Ti65", "place": "4.3 Å into the electrode from the electrode's outer plane at interface 2", "bonds_angstrom": {"N54": 2.105, "N81": 2.121, "N60": 2.125, "N61": 2.135, "N33": 2.156, "N53": 2.161}, "bader_charge": 1.81, "Ti 2p shift, eV": {"r²SCAN": 0.03, "LAK": 0.02, "PBEsol": 0.03}, "parts_of_PBEsol's_shift_eV": {"initial_state": 0.03, "final_state": 0.0}, "Ti 2p₃/₂ binding energy from the Fermi level, eV": {"r²SCAN": 455.07, "LAK": 454.94, "PBEsol": 455.52}}, {"atom": "N50", "place": "4.3 Å into the electrode from the electrode's outer plane at interface 1", "bonds_angstrom": {"Ti77": 2.107, "Ti56": 2.107, "Ti62": 2.107, "Ti29": 2.132, "Ti57": 2.147, "Ti67": 2.149}, "bader_charge": -1.85, "N 1s shift, eV": {"r²SCAN": 0.02, "LAK": 0.02, "PBEsol": 0.02}, "parts_of_PBEsol's_shift_eV": {"initial_state": 0.03, "final_state": -0.01}, "N 1s binding energy from the Fermi level, eV": {"r²SCAN": 397.2, "LAK": 397.13, "PBEsol": 397.41}}], "with_the_defect": [{"place": "4.3 Å into the electrode from the electrode's outer plane at interface 1", "atoms_with_a_hole": [{"atom": "Ti65", "which": "2.2 Å from the defect's centre", "place": "4.3 Å into the electrode from the electrode's outer plane at interface 2", "bonds_angstrom": {"N61": 2.07, "N60": 2.116, "N54": 2.118, "N81": 2.123, "N33": 2.16}, "bader_charge": 1.53, "Ti 2p shift, eV": {"r²SCAN": -0.24, "LAK": -0.23, "PBEsol": -0.25}, "parts_of_PBEsol's_shift_eV": {"initial_state": -0.31, "final_state": 0.06}, "Ti 2p₃/₂ binding energy from the Fermi level, eV": {"r²SCAN": 454.8, "LAK": 454.69, "PBEsol": 455.24}, "change_eV": {"r²SCAN": -0.26, "LAK": -0.25, "PBEsol": -0.28}, "parts_of_PBEsol's_change_eV": {"initial_state": -0.35, "final_state": 0.07}}, {"atom": "N50", "which": "3.1 Å from the defect's centre", "place": "4.3 Å into the electrode from the electrode's outer plane at interface 1", "bonds_angstrom": {"Ti62": 2.087, "Ti56": 2.099, "Ti77": 2.104, "Ti67": 2.126, "Ti29": 2.132, "Ti57": 2.139}, "bader_charge": -1.87, "N 1s shift, eV": {"r²SCAN": 0.15, "LAK": 0.14, "PBEsol": 0.14}, "parts_of_PBEsol's_shift_eV": {"initial_state": 0.11, "final_state": 0.03}, "N 1s binding energy from the Fermi level, eV": {"r²SCAN": 397.32, "LAK": 397.26, "PBEsol": 397.54}, "change_eV": {"r²SCAN": 0.13, "LAK": 0.13, "PBEsol": 0.13}, "parts_of_PBEsol's_change_eV": {"initial_state": 0.09, "final_state": 0.04}}], "near_atoms_angstrom": {"Ti38": [-0.02, 0.0, -2.14], "Ti57": [-2.12, 0.45, -0.03], "Ti86": [-0.01, 0.02, 2.18], "Ti64": [2.13, -0.47, 0.01], "Ti65": [-0.32, -2.22, -0.01], "Ti56": [0.32, 2.22, -0.02], "N52": [2.37, 1.67, 0.02], "N54": [-2.37, -1.7, 0.0], "N32": [2.05, -0.45, -2.11], "N80": [2.07, -0.43, 2.12], "N75": [-2.06, 0.42, 2.14], "N81": [-0.3, -2.13, 2.11], "N27": [-2.07, 0.44, -2.15], "N74": [0.31, 2.12, 2.15], "N26": [0.32, 2.14, -2.15], "N33": [-0.32, -2.12, -2.17], "N50": [-1.76, 2.56, 0.01]}, "PBEsol's initial-state changes of the near atoms' lines, with no hole, eV": {"Ti38 2p": -0.22, "Ti57 2p": -0.28, "Ti86 2p": -0.15, "Ti64 2p": -0.29, "Ti65 2p": -0.35, "Ti56 2p": -0.34, "N52 1s": 0.1, "N54 1s": 0.07, "N32 1s": 0.06, "N80 1s": 0.08, "N75 1s": 0.05, "N81 1s": 0.08, "N27 1s": 0.06, "N74 1s": 0.04, "N26 1s": 0.07, "N33 1s": 0.06, "N50 1s": 0.09}}], "agreement_of_the_functionals_on_the_changes": {"margin": 0.1, "all methods": {"on_each_atom's_sign": {"agree": 2, "disagree": 0}, "on_each_pair's_order": {"agree": 1, "disagree": 0}}, "LAK against r²SCAN": {"on_each_atom's_sign": {"agree": 2, "disagree": 0}, "on_each_pair's_order": {"agree": 1, "disagree": 0}, "mean_difference": 0.005, "mean_absolute_difference_as_percent_of_the_mean_size": 2.6, "mean_absolute_difference_in_changes_between_atoms_as_percent_of_their_mean_size": 2.6}, "PBEsol against r²SCAN": {"on_each_atom's_sign": {"agree": 2, "disagree": 0}, "on_each_pair's_order": {"agree": 1, "disagree": 0}, "mean_difference": -0.01, "mean_absolute_difference_as_percent_of_the_mean_size": 5.1, "mean_absolute_difference_in_changes_between_atoms_as_percent_of_their_mean_size": 5.1}}, "median minutes for one hole on 32 CPUs, with each functional starting from the last one's orbitals": {"PBEsol": 15.1, "r²SCAN": 9.6, "LAK": 9.1}, "run_times": ["single points of the ground state in VASP, in PBEsol, then r²SCAN, then LAK, 2 runs (299 to 300 atoms): 2,069 to 2,150 s each on 32 vCPUs (AMD EPYC).", "single points with a core hole in VASP, in PBEsol, then r²SCAN, then LAK, 6 runs (299 to 300 atoms): 1,461 to 2,504 s each on 32 vCPUs (AMD EPYC, Intel Xeon)."]}